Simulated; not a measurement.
{"material": "amorphous SiO₂/largely crystalline HfO₂ with an oxide layer of 50% Rb and 50% Tb", "family": "dipole layers between amorphous silica and largely crystalline hafnia", "design": {"dopant": "Rb", "codopant": "Tb", "share": 50}, "added_cations_1e14_per_cm2": {"Rb": 3.63, "Tb": 3.63}, "method": "Learned potentials made this structure. NEP89 quenched the two films, and PET-MAD relaxed them, and then, with every mass set to 25 u, melted the middle of the stack at 5000 K, held it at 3200 K for 4.5 ps, cooled it to 1400 K in 9 ps and then to 100 K, and relaxed it. r²SCAN in our DFT code at 500 eV (PAW, Γ point, dipole correction) then relaxed it for up to 12 steps, towards 0.12 eV/Å. Atoms tagged 0 stayed where the potentials put them, and those tagged 2 moved as one body. The undoped stacks' and crystalline oxides' values were calculated beforehand in our DFT code, with the same PAW files. A threshold shift is the vacuum step of a blank, which is the same stack with a layer of HfO₂, less this stack's. The learned potential is poor for open 4f shells, so it melted Y in place of Tb, and only the DFT relaxation tells the two apart. There Tb is trivalent, with its 4f electrons held in the core, so their levels are left out of the gap.", "check_against_measurements": "This method missed its check: for six elements, differences between mean shifts were 0.32 V off, where 0.25 was allowed and predicting no change gives 0.44. That supports a large change's direction, and not its size. The other quantities are unchecked. No measured shift was compared for Rb. No measured shift was compared for Tb.", "limits": "There is no silicon channel, gate metal or fixed charge, and the layer was put at the interface by hand. The potentials have no explicit long-range electrostatics. PET-MAD's energies favour large dipoles more than r²SCAN's do, so it probably exaggerates differences between layers. The slab's free faces can set its gap. The melt's height is fixed by an assumed volume for each oxide, which the added thickness mostly repeats.", "note": "This is one small glass. Its step scatters from glass to glass by 0.6 to 1.2 V, depending on the layer, so only the mean of many is a prediction. A state's shares are as our DFT code divides it among the atoms, and another division would give other shares.", "caution": "Some of these results are doubtful; see the notes after them.", "zero_of_the_shifts": "The blank only adds HfO₂ to HfO₂, which should shift nothing, yet its vacuum step lies 0.26 ± 0.05 V from that of the stack with no layer, for an unknown cause. So the zero of these shifts is unsure by about that much, and those from the blank were mostly more negative than the measured ones.", "threshold_shift_of_all_cells_V": {"mean": -1.155, "standard_error": 0.095, "cells": 125, "mean_from_the_stack_with_no_layer": -0.887}, "r2SCAN": {"vacuum_step_hafnia_less_silica_eV": 1.141, "slab_gap_eV": 2.762, "highest_filled_state_shares": {"O": 0.91, "Si": 0.0, "Hf": 0.01, "Tb": 0.06, "Rb": 0.01}, "lowest_empty_state_shares": {"O": 0.69, "Si": 0.26, "Hf": 0.0, "Tb": 0.0, "Rb": 0.04}, "threshold_shift_V": -2.493, "largest_force_left_eV_per_angstrom": 0.116, "dopants": {"Rb": {"effective_coordination_number": 6.17, "oxygen_bond_angstrom": 2.951, "share_of_its_oxygens_on_Si": 0.58, "share_of_its_oxygens_on_Hf": 0.42}, "Tb": {"effective_coordination_number": 5.6, "oxygen_bond_angstrom": 2.279, "share_of_its_oxygens_on_Si": 0.17, "share_of_its_oxygens_on_Hf": 0.78}}, "Si_O_Si_bridges": 46, "oxygens_on_one_Si": 4, "O_O_bonds": 0}, "structure_from_the_learned_potentials": {"cell_angstrom": [10.5, 10.5, 29.0], "elements": "O O O O Si O O Si O Si O Si O O O O O Si Si O O Si Si Si O Si O O O Si O O O Si Si O O O Si O Si O O Si O Si O O Si O O O O O Si O O O O O O Si O Si Si O O O Si O O Si O O Hf O O O O O Hf O Hf Hf O O O Hf Hf O Hf Hf O O Hf Hf O O O O O O O O O Hf O O Hf Hf O O O O O O O Hf O O O Hf Hf Hf O Hf Hf O O O Hf O O O Hf O O O Hf O Hf O Hf O Tb O Rb O O Rb Tb Rb O O Tb O O O Rb Tb", "tags": "1110101011001110101010100111111101010000011100000000000110011100111100011122121222121121222221111111221212212122121121211121112222122112211121221111111111111111", "positions_angstrom": [[2.122, 5.807, 11.577], [7.862, 8.333, 9.628], [10.133, 9.881, 13.949], [5.884, 2.443, 5.427], [0.576, 0.12, 10.453], [0.564, 1.267, 5.342], [6.984, 1.606, 11.867], [8.22, 1.629, 8.227], [8.665, 5.934, 9.326], [2.705, 6.058, 10.093], [4.979, 0.571, 7.192], [3.121, 4.092, 7.61], [6.294, 9.407, 11.483], [0.437, 9.384, 9.422], [0.616, 7.997, 12.264], [8.508, 2.124, 5.187], [8.52, 8.428, 12.373], [9.2, 8.319, 5.804], [1.561, 8.429, 8.869], [8.0, 7.351, 5.198], [5.626, 0.875, 9.775], [5.835, 0.018, 8.445], [7.436, 8.232, 11.208], [1.862, 1.843, 8.704], [3.276, 1.653, 5.558], [4.27, 8.024, 8.888], [8.429, 2.017, 9.777], [3.146, 4.848, 9.078], [0.973, 5.94, 13.912], [0.742, 6.348, 12.397], [7.953, 4.073, 11.208], [1.509, 6.916, 9.434], [7.012, 6.582, 7.475], [8.479, 5.583, 10.936], [3.934, 6.487, 6.097], [3.044, 9.033, 9.159], [9.583, 1.3, 7.424], [5.411, 6.386, 5.402], [4.66, 1.943, 6.377], [0.157, 7.94, 5.155], [6.974, 6.236, 5.874], [9.876, 10.324, 11.446], [3.059, 1.925, 9.84], [8.368, 2.45, 11.4], [1.915, 0.639, 7.612], [9.534, 1.0, 5.82], [1.792, 3.168, 7.742], [2.84, 7.321, 5.237], [8.152, 7.243, 8.435], [7.395, 0.229, 8.039], [2.162, 9.77, 5.351], [4.149, 7.168, 7.538], [7.429, 4.682, 5.556], [3.195, 5.057, 6.322], [1.643, 8.293, 5.734], [4.428, 0.796, 11.975], [4.128, 6.942, 10.129], [9.048, 9.944, 5.553], [7.467, 2.858, 7.469], [7.205, 6.59, 11.367], [2.32, 2.334, 12.512], [5.905, 0.522, 11.341], [4.41, 3.12, 7.466], [1.981, 0.748, 5.967], [2.943, 1.372, 11.441], [0.572, 1.525, 9.645], [5.555, 8.952, 8.711], [1.983, 0.03, 11.276], [7.337, 3.072, 5.861], [9.196, 7.953, 7.407], [1.437, 8.235, 7.331], [9.953, 9.142, 12.578], [3.744, 8.597, 15.895], [0.481, 8.822, 20.098], [2.198, 0.6, 23.417], [0.445, 6.998, 23.841], [10.349, 0.99, 16.219], [2.201, 9.846, 21.833], [9.145, 8.953, 18.155], [5.699, 9.854, 21.83], [9.197, 0.601, 23.415], [5.698, 7.327, 22.03], [0.495, 2.136, 17.704], [5.698, 0.603, 23.414], [9.014, 6.346, 18.456], [2.331, 8.393, 18.275], [5.698, 2.077, 22.024], [9.047, 10.17, 19.743], [7.449, 8.44, 22.313], [7.449, 4.558, 23.786], [5.698, 5.853, 23.418], [0.45, 3.186, 22.315], [3.949, 4.557, 23.79], [0.464, 3.437, 20.247], [7.411, 7.584, 18.161], [2.138, 9.728, 16.345], [0.556, 8.5, 16.417], [3.571, 5.437, 15.747], [3.746, 5.776, 19.345], [5.35, 3.361, 18.085], [0.448, 4.556, 23.786], [9.199, 7.322, 22.021], [10.345, 0.978, 19.198], [7.451, 7.0, 23.84], [7.389, 8.541, 20.164], [7.449, 3.19, 22.312], [2.198, 7.319, 22.027], [9.654, 3.571, 17.935], [3.947, 8.438, 22.317], [9.382, 4.633, 19.596], [7.448, 9.808, 23.788], [0.447, 9.806, 23.784], [7.477, 3.964, 20.074], [2.198, 2.069, 22.026], [4.078, 0.645, 19.725], [3.968, 8.689, 20.285], [3.946, 6.999, 23.845], [5.546, 4.608, 19.573], [9.199, 2.072, 22.026], [7.39, 8.112, 16.274], [3.892, 3.36, 20.227], [1.693, 5.134, 15.644], [3.948, 3.189, 22.315], [2.13, 4.654, 19.69], [2.229, 3.269, 18.128], [2.386, 9.79, 19.699], [2.198, 5.849, 23.419], [5.698, 4.605, 21.832], [3.947, 1.749, 23.841], [3.949, 9.807, 23.79], [3.881, 2.049, 18.31], [7.447, 1.75, 23.839], [9.196, 9.85, 21.83], [4.6, 1.005, 16.801], [5.719, 9.916, 19.772], [9.199, 4.599, 21.829], [0.448, 1.747, 23.844], [5.622, 8.806, 18.119], [0.352, 7.512, 18.347], [2.15, 0.556, 17.965], [9.198, 5.852, 23.413], [2.228, 0.26, 14.699], [0.449, 8.435, 22.312], [2.2, 4.598, 21.834], [0.638, 1.61, 14.08], [7.304, 0.58, 19.402], [3.335, 8.579, 13.08], [7.358, 0.311, 15.427], [1.449, 6.016, 17.387], [4.205, 2.656, 14.584], [3.936, 6.895, 17.462], [5.82, 4.162, 9.603], [6.088, 6.087, 18.273], [9.54, 2.312, 12.432], [9.074, 9.639, 15.892], [9.884, 5.784, 11.697], [1.228, 3.225, 15.529], [0.599, 5.986, 19.808], [7.459, 2.767, 16.547], [5.704, 9.761, 16.131]]}, "structure_after_r2SCAN": {"cell_angstrom": [10.5, 10.5, 29.0], "elements": "O O O O Si O O Si O Si O Si O O O O O Si Si O O Si Si Si O Si O O O Si O O O Si Si O O O Si O Si O O Si O Si O O Si O O O O O Si O O O O O O Si O Si Si O O O Si O O Si O O Hf O O O O O Hf O Hf Hf O O O Hf Hf O Hf Hf O O Hf Hf O O O O O O O O O Hf O O Hf Hf O O O O O O O Hf O O O Hf Hf Hf O Hf Hf O O O Hf O O O Hf O O O Hf O Hf O Hf O Tb O Rb O O Rb Tb Rb O O Tb O O O Rb Tb", "tags": "1110101011001110101010100111111101010000011100000000000110011100111100011122121222121121222221111111221212212122121121211121112222122112211121221111111111111111", "positions_angstrom": [[2.042, 5.812, 11.562], [7.854, 8.334, 9.625], [10.174, 10.003, 13.78], [5.884, 2.443, 5.427], [0.49, 0.193, 10.434], [0.564, 1.267, 5.342], [6.938, 1.628, 11.833], [8.22, 1.629, 8.227], [8.698, 5.953, 9.311], [2.642, 6.089, 10.091], [4.979, 0.571, 7.192], [3.121, 4.092, 7.61], [6.272, 9.393, 11.47], [0.47, 9.487, 9.362], [0.528, 8.002, 12.145], [8.508, 2.124, 5.187], [8.465, 8.421, 12.402], [9.2, 8.319, 5.804], [1.565, 8.483, 8.865], [8.0, 7.351, 5.198], [5.623, 0.865, 9.775], [5.835, 0.018, 8.445], [7.418, 8.218, 11.205], [1.862, 1.843, 8.704], [3.276, 1.653, 5.558], [4.268, 8.019, 8.894], [8.422, 1.987, 9.761], [3.089, 4.88, 9.062], [0.888, 6.047, 13.924], [0.659, 6.364, 12.39], [7.855, 4.067, 11.122], [1.475, 6.978, 9.438], [7.012, 6.582, 7.475], [8.43, 5.568, 10.896], [3.934, 6.487, 6.097], [3.058, 9.054, 9.162], [9.583, 1.3, 7.424], [5.411, 6.386, 5.402], [4.66, 1.943, 6.377], [0.157, 7.94, 5.155], [6.974, 6.236, 5.874], [9.718, 10.288, 11.29], [3.075, 1.856, 9.804], [8.321, 2.465, 11.342], [1.915, 0.639, 7.612], [9.534, 1.0, 5.82], [1.792, 3.168, 7.742], [2.84, 7.321, 5.237], [8.152, 7.243, 8.435], [7.395, 0.229, 8.039], [2.162, 9.77, 5.351], [4.149, 7.168, 7.538], [7.429, 4.682, 5.556], [3.195, 5.057, 6.322], [1.643, 8.293, 5.734], [4.389, 0.745, 11.941], [4.084, 6.944, 10.134], [9.048, 9.944, 5.553], [7.467, 2.858, 7.469], [7.169, 6.582, 11.332], [2.455, 2.566, 12.363], [5.885, 0.495, 11.345], [4.41, 3.12, 7.466], [1.981, 0.748, 5.967], [2.926, 1.395, 11.442], [0.553, 1.595, 9.626], [5.552, 8.948, 8.7], [1.84, 0.148, 11.36], [7.337, 3.072, 5.861], [9.196, 7.953, 7.407], [1.437, 8.235, 7.331], [9.9, 9.173, 12.488], [3.641, 8.89, 15.693], [0.383, 9.283, 19.818], [2.116, 0.999, 23.152], [0.363, 7.398, 23.576], [10.239, 1.317, 15.938], [2.119, 10.246, 21.568], [9.045, 9.329, 17.902], [5.616, 10.253, 21.564], [9.115, 1.0, 23.15], [5.616, 7.726, 21.765], [0.437, 2.532, 17.383], [5.616, 1.003, 23.149], [8.953, 6.739, 18.208], [2.273, 8.819, 18.055], [5.616, 2.476, 21.759], [8.919, 10.566, 19.482], [7.367, 8.84, 22.048], [7.366, 4.958, 23.521], [5.615, 6.252, 23.153], [0.367, 3.586, 22.05], [3.867, 4.957, 23.525], [0.414, 3.83, 19.948], [7.326, 7.942, 17.928], [2.078, 10.043, 16.189], [0.501, 8.81, 16.232], [3.482, 5.725, 15.575], [3.716, 6.172, 19.231], [5.21, 3.76, 17.789], [0.366, 4.956, 23.522], [9.116, 7.721, 21.756], [10.018, 1.465, 18.798], [7.369, 7.4, 23.575], [7.294, 8.932, 19.891], [7.367, 3.59, 22.048], [2.116, 7.718, 21.762], [9.73, 4.102, 17.577], [3.865, 8.838, 22.052], [9.322, 5.019, 19.33], [7.366, 10.208, 23.523], [0.364, 10.205, 23.519], [7.418, 4.321, 19.76], [2.116, 2.469, 21.761], [3.986, 1.032, 19.506], [3.892, 9.064, 20.014], [3.864, 7.398, 23.58], [5.462, 4.958, 19.333], [9.117, 2.472, 21.761], [7.284, 8.45, 16.032], [3.783, 3.719, 19.936], [1.649, 5.304, 15.707], [3.865, 3.589, 22.05], [2.028, 5.119, 19.416], [2.164, 3.751, 17.777], [2.334, 10.197, 19.485], [2.115, 6.249, 23.154], [5.615, 5.004, 21.566], [3.865, 2.149, 23.576], [3.867, 10.207, 23.525], [3.758, 2.458, 18.106], [7.365, 2.15, 23.574], [9.113, 10.249, 21.565], [4.489, 1.279, 16.666], [5.61, 10.276, 19.51], [9.117, 4.998, 21.564], [0.366, 2.147, 23.58], [5.522, 9.139, 17.861], [0.262, 7.918, 18.181], [1.995, 0.989, 17.779], [9.116, 6.252, 23.148], [2.243, 0.487, 14.49], [0.367, 8.835, 22.047], [2.118, 4.998, 21.569], [0.648, 1.814, 13.922], [7.166, 0.951, 19.086], [3.206, 8.555, 13.085], [7.247, 0.617, 15.069], [1.533, 6.375, 17.388], [4.272, 3.057, 14.558], [3.885, 7.265, 17.318], [5.231, 3.776, 10.445], [6.016, 6.449, 18.065], [9.562, 2.352, 12.275], [8.968, 9.954, 15.662], [9.813, 5.732, 11.711], [1.256, 3.391, 15.355], [0.468, 6.419, 19.66], [7.442, 2.777, 16.81], [5.588, 10.074, 15.856]]}, "notes_on_the_results": {"known_limit": "Where our DFT code holds a lanthanide's 4f shell in the core, it uses pslibrary's PAW files with an added f projector. That projector was set by agreement with VASP, so a repeat in VASP isn't wholly independent. "}, "run_times": ["melt and quench of 2 cells with the learned potential PET-MAD, 64 runs (160 atoms): 2,003 to 4,885 s each on 4 vCPUs (AMD EPYC, Intel Xeon).", "r²SCAN relaxation in our DFT code, 125 runs (160 atoms): 117 to 984 s each on 16 vCPUs (AMD EPYC, Intel Xeon).", "HSE06 single point in our DFT code, 4 runs (160 atoms): 508 to 634 s each on 16 vCPUs (AMD EPYC)."]}